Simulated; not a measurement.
{"formula": "Sr2CrO4", "space_group": "I4/mmm", "property": "surface energy and band edges", "of": {"face": "(0 0 1)", "termination": "O, with Sr at 0.16 Å beneath it as cut"}, "method": {"name": "r²SCAN+U (U = 1 eV on Cr) on a slab", "program": "dft", "known_error": "Magnets with a gap are untested, and on ten faces of other crystals ionisation energies were on average 0.8 eV too low in r²SCAN and 0.4 eV off in HSE06, and up to 1.7 and 1.1 too low. No slab in those tests had a U."}, "notes": ["The slab was started in the crystal's magnetic order, and no other was tried at the face.", "The moments are sizes, for each element's outermost atoms, however deep those lie. Each is within a sphere whose radius is about 0.4 of its atom's shortest bond, so a change in that bond at the face changes the value by that alone.", "The cut breaks 13.6 Sr–O (2.51 Å) bonds per nm², for the two new faces together.", "In the slab's middle, the orbitals that have a U started from the crystal's own filling. Near its faces they went on from a thinner slab's, which had started from that too. The free atoms were slightly shaken. The outer ions' other fillings weren't searched, and one may lie lower.", "The slab is bare and stoichiometric. A learned potential (PET-OMat) chose its cut and starting positions, from which r²SCAN+U relaxed it, with its middle held. A reconstruction may have been missed.", "The remaining notes are on the crystal's structure and ground state.", "A real form can lie above another if it is made at high pressure or temperature. DFT can also misrank two forms, as r²SCAN puts rutile above anatase, and hcp Co above bcc.", "r²SCAN+U can choose the wrong magnetic order, or give one to a crystal that really has none."], "structure": {"cell": {"a": 3.838, "c": 12.405}, "sites": [["Sr", "4e", 0, 0, 0.3574], ["Cr", "2a", 0, 0, 0], ["O", "4c", 0, 0.5, 0], ["O", "4e", 0, 0, 0.1553]], "relaxed_in": "r²SCAN+U (U = 1 eV on Cr)", "starting_structure": "a calculated one from the Materials Project", "slab": {"atoms": 42, "thickness_A": 18.6, "surface_cell": {"a": 5.44, "b": 5.42, "gamma": 90.0}}}, "values": {"surface_energy_J_per_m2": 0.67, "ionisation_energy_eV": 3.22, "electron_affinity_eV": 2.61, "tensile_surface_stress_averaged_over_directions_N_per_m": 1.2, "outer_atoms_move_out_from_slab_middle_A": {"O": -0.02}, "moment_within_spheres_of_topmost_atoms_μB": {"Cr": 1.66}, "their_moment_within_spheres_in_the_crystal_μB": {"Cr": 1.67}}, "ground_state": {"method": "r²SCAN+U", "program": "dft", "energy_above_hull_meV_per_atom": 8, "magnetic_order": "antiferromagnetic"}, "notes_on_the_results": {"notes": ["A calculation of the band edges in HSE06 failed.", "The remaining notes are on the crystal's structure and ground state.", "The crystal lies 8 meV per atom above another structure of this formula, a measured one (COD 1539958) in space group Pna2_1.", "In our tests on oxides of tetravalent or pentavalent Cr, so narrow a gap in r²SCAN with a U was typically a quarter of HSE06's. So it may be several times too narrow, though the only one that we could set against measurement was too wide."]}, "run_times": {"this_property": ["The learned potential PET-OMat, first guess at the structure, which DFT may not use (14 atoms): 11 s on 4 vCPUs (AMD EPYC).", "The learned potential PET-OMat, screening and relaxations of candidate slabs, 4 runs: from 44 s (at most 96 atoms, 1 face) to 4.4 min (at most 200 atoms, 3 faces) on 16 vCPUs, summing to 9.3 min.", "r²SCAN+U relaxation in a fixed cell, 5 runs (spin-polarised): from 88 s (28 atoms, 20 k-points, cell with vacuum, 6 steps) to 2.5 min (28 atoms, 25 k-points, cell with vacuum, 8 steps) on 16 vCPUs (AMD EPYC), summing to 10 min.", "r²SCAN+U single point, 3 runs (14 atoms, spin-polarised): from 11 s (252 k-points) to 34 s (240 k-points) on 16 vCPUs (AMD EPYC), summing to 57 s.", "r²SCAN+U single point, 8 runs (spin-polarised): from 11 s (14 atoms, 210 k-points) to 19 min (126 atoms, 12 k-points, cell with vacuum) on 16 vCPUs (AMD EPYC), summing to 37 min.", "r²SCAN+U relaxation in a fixed cell, 3 runs (spin-polarised, cell with vacuum): from 5.6 min (84 atoms, 6 k-points, 7 steps) to 9.9 min (84 atoms, 15 k-points, 7 steps) on 16 vCPUs (AMD EPYC), summing to 21 min.", "r²SCAN+U single point with band energies (42 atoms, 36 k-points, bands at 38 k-points, spin-polarised, cell with vacuum): 5.2 min on 16 vCPUs (AMD EPYC).", "HSE06 single point with band energies (14 atoms, 36 k-points, bands at 3 k-points, spin-polarised): 21 s on 16 vCPUs (AMD EPYC).", "r²SCAN+U single point with band energies, 2 runs (14 atoms, bands at 1 k-point, spin-polarised): 9 s (36 k-points) and 18 s (162 k-points) on 4 vCPUs (AMD EPYC).", "HSE06 single point, with its SCF unconverged, 2 runs (28 atoms, 9 k-points, spin-polarised, cell with vacuum): 2.4 to 4.7 min each on 16 vCPUs (AMD EPYC).", "Together these used 25 vCPU-hours.", "These runs were for 4 cuts of its faces together."]}}